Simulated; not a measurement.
{"formula": "Mg2GaVO6", "space_group": "R3", "property": "Bader charges", "method": {"name": "r²SCAN, with Bader's analysis of the density", "program": "our DFT code", "known_error": "In our tests on over 100 crystals, our DFT code's and VASP's mean charges of an element differed by 0.01 e in the median, and by about 0.3 e at most, in perchlorates, where our DFT code's match a calculation with all the electrons."}, "notes": ["Sites are numbered by element in the order of the structure's list, and are given only where an element's atoms differ by 0.05 e or more.", "A Bader charge is not an oxidation state: in a salt it's usually smaller, and in an alloy it also counts how the atoms share the space.", "Our own script averages the atoms' charges, and gives any maximum of the density on a bond between two like atoms of a non-metal or metalloid to those atoms.", "The remaining notes are on the crystal's structure and ground state.", "In our tests on thirteen oxides of pentavalent V, the gap in r²SCAN was from 13% narrower than the measured one to 30% wider, and more often wider."], "values": {"mean_charges_e": {"Mg": 1.76, "Ga": 1.95, "V": 2.35, "O": -1.3}, "charges_of_unlike_sites_e": {"O1": -1.21, "O2": -1.4}, "mean_basin_volumes_Å3": {"Mg": 4.6, "Ga": 7.9, "V": 6.4, "O": 12.7}}, "structure": {"cell": {"a": 5.047, "c": 13.56}, "sites": [["Mg", "3a", 0, 0, 0], ["Mg", "3a", 0, 0, 0.4943], ["Ga", "3a", 0, 0, 0.7234], ["V", "3a", 0, 0, 0.21], ["O", "9b", 0.0047, 0.3748, 0.9326], ["O", "9b", 0.0438, 0.682, 0.77]], "relaxed_in": "r²SCAN", "starting_structure": "a calculated one from the Alexandria database"}, "ground_state": {"method": "r²SCAN", "program": "our DFT code", "energy_above_hull_meV_per_atom": 101, "magnetic_order": "none"}, "run_times": {"this_property": ["Our DFT code, r²SCAN single point with Bader charges (10 atoms, 432 k-points): 22 s on 4 vCPUs (AMD EPYC)."]}}